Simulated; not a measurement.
{"formula": "Ta3Mo2Mn", "space_group": "Cmmm", "property": "Bader charges", "method": {"name": "r²SCAN, with Bader's analysis of the density", "program": "our DFT code", "known_error": "In our tests on over 100 crystals, our DFT code's and VASP's mean charges of an element differed by 0.01 e in the median, and by about 0.3 e at most, in perchlorates, where our DFT code's match a calculation with all the electrons."}, "notes": ["Sites are numbered by element in the order of the structure's list, and are given only where an element's atoms differ by 0.05 e or more.", "A Bader charge is not an oxidation state: in a salt it's usually smaller, and in an alloy it also counts how the atoms share the space.", "Our own script averages the atoms' charges, and gives any maximum of the density on a bond between two like atoms of a non-metal or metalloid to those atoms.", "Electrons between the atoms, as in an electride, count as an atom's unless the density has a maximum there.", "The values leave out spin–orbit coupling."], "structure": {"cell": {"a": 4.474, "b": 13.428, "c": 6.339}, "sites": [["Ta", "4k", 0, 0, 0.2544], ["Ta", "8n", 0, 0.3307, 0.2576], ["Mo", "2b", 0.5, 0, 0], ["Mo", "2c", 0.5, 0, 0.5], ["Mo", "4i", 0, 0.1669, 0], ["Mn", "4j", 0, 0.1679, 0.5]], "relaxed_in": "r²SCAN", "starting_structure": "a calculated one from the Alexandria database"}, "values": {"mean_charges_e": {"Ta": 0.62, "Mo": -0.62, "Mn": -0.64}, "charges_of_unlike_sites_e": {"Mo1": -0.54, "Mo2": -0.67, "Mo3": -0.62}, "mean_basin_volumes_Å3": {"Ta": 15.2, "Mo": 17.5, "Mn": 14.5}}, "ground_state": {"method": "r²SCAN", "program": "our DFT code", "energy_above_hull_meV_per_atom": 49, "magnetic_order": "none"}, "run_times": {"this_property": ["Our DFT code, r²SCAN single point with Bader charges (12 atoms, 480 k-points): 34 s on 16 vCPUs (AMD EPYC)."]}}